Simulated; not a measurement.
{"formula": "La2Cu2Ge3", "space_group": "Cmcm", "property": "orbital make-up of the electronic states", "method": {"name": "r²SCAN, with Löwdin's projections of the states", "program": "our DFT code", "known_error": "In our tests on 61 crystals, our DFT code and VASP agreed within 0.05 eV on a centre and 1 point on a share nine times in ten, but another choice of orbitals often changes a share by 10 to 60% of itself, and typically moves a centre by 0.1 eV, or by 0.3 for an early metal's d and 0.7 for a metal's p."}, "notes": ["Our DFT code projects the states on free atoms' orbitals, made orthogonal by Löwdin's method, and our own script averages over energy, so counts and shares are approximate.", "A shell's centre is the mean energy of the middle 80% of its filled states, over all its element's atoms, and its marks are the means around their 10% and 90% points. Its count includes its share of the bonds, so a formally empty shell has one too.", "Energies are from the Fermi level, and states are counted down to −12 eV, or −17 for La 5d, Ge 4s and Ge 4p. A shell may have gaps between its marks, so its centre is a mean and needn't be a level. Weight in a distant band can pull a mark far out, and the centre too.", "Densities of states are of both spins, and are converged to about 5%, except beside narrow peaks and in dips. Those at the Fermi level are averaged over about 0.1 eV, so beside a steep edge they take in its tail.", "The rest of the states lies in shells that aren't named, such as most elements' outer s, or in no orbital, as between the atoms. Most metals' empty p shells aren't projected on, so their neighbours' counts and shares take in part of that weight.", "The d shell of La is wide enough to take in part of the neighbours' states, so its weight in the filled states and at the Fermi level can be too high.", "The f shell of La is empty in the free atom, so its count is mixed in from other states, and its weight in the filled states and at the Fermi level depends much on the projection."], "structure": {"cell": {"a": 4.485, "b": 18.624, "c": 6.861}, "sites": [["La", "4c", 0, 0.0517, 0.25], ["La", "4c", 0, 0.8373, 0.25], ["Cu", "8f", 0, 0.3143, 0.5694], ["Ge", "4c", 0, 0.2221, 0.25], ["Ge", "8f", 0, 0.4375, 0.0676]], "relaxed_in": "r²SCAN", "starting_structure": "a calculated one from the Alexandria database"}, "values": {"filled_shells": {"La 5d": {"electrons_per_atom": 2.3, "centre_eV": -2.7, "lower_mark_eV": -8.0, "upper_mark_eV": -0.6}, "La 4f": {"electrons_per_atom": 0.2, "centre_eV": -2.0, "lower_mark_eV": -5.4, "upper_mark_eV": -0.4}, "Cu 3d": {"electrons_per_atom": 9.7, "centre_eV": -3.21, "lower_mark_eV": -4.0, "upper_mark_eV": -2.2}, "Ge 4s": {"electrons_per_atom": 1.3, "centre_eV": -8.82, "lower_mark_eV": -10.8, "upper_mark_eV": -4.6}, "Ge 4p": {"electrons_per_atom": 2.9, "centre_eV": -2.89, "lower_mark_eV": -6.0, "upper_mark_eV": -1.0}}, "states_at_the_fermi_level_per_eV_per_atom": 0.2, "mean_states_per_eV_per_atom_in_ranges_from_the_fermi_level": {"−1.5 to 0 eV": 0.46, "−0.3 to 0 eV": 0.14, "0 to 0.3 eV": 0.23, "0 to 1.5 eV": 0.45}, "shares_at_the_fermi_level_percent": {"La 5d": 44, "Ge 4p": 30, "La 4f": 9, "Cu 3d": 8, "Ge 4s": 2, "the rest": 7}, "states_at_the_fermi_level_per_eV_per_atom_of_its_element": {"La 5d": 0.3, "La 4f": 0.061, "Cu 3d": 0.054, "Ge 4s": 0.011, "Ge 4p": 0.14}}, "ground_state": {"method": "r²SCAN", "program": "our DFT code", "energy_above_hull_meV_per_atom": 59, "magnetic_order": "none"}, "notes_on_the_results": {"notes": ["Within 1.5 eV of the Fermi level the density of states, per eV and atom and averaged over about 0.1 eV, is highest (1.01) at the lower end of that range. Within 1.5 eV of the Fermi level it is lowest (0.13) at −0.20 eV."]}, "run_times": {"this_property": ["Our DFT code, r²SCAN single point with density of states (14 atoms, 320 k-points, 2,250-point k-mesh for the density of states): 2.1 min on 16 vCPUs (Intel Xeon)."]}}